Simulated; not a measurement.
{"formula": "SrGa2As2O7", "space_group": "R32", "property": "point defect", "of": {"defect": "As on Sr's site"}, "method": {"name": "r²SCAN supercell at one k-point, searched from several starting structures in PBEsol, corrected for its size, and set against HSE06's band edges", "program": "VASP 6.6.1, with our DFT code for the band edges and the permittivity, and pydefect 0.10.1 for the correction"}, "notes": ["Charges from +3 to +1 were calculated, in a supercell of 48 atoms whose images lie 10.1 Å apart. There, at one mean-value k-point, away from Γ, VASP relaxed seven defect structures with PBEsol, and then, with r²SCAN, the best at each charge that the defect held. A relaxation stops, often at its first step in the second functional, once it is predicted to gain under 4 meV more in the first or 8 meV in the second, and that gain is counted. One that runs out of steps may have up to 50 meV left. The size correction (after Kumagai and Oba) uses a static permittivity of 5.5 to 11.3 by axis.", "The remaining notes are on the crystal's structure and ground state.", "The gap in r²SCAN is typically 20 to 30% too narrow, by our tests."], "caution": "Some of these results are doubtful; see the notes after them.", "values": {"stable_charges": null, "transition_levels": null, "formation_energy_with_fermi_level_at_valence_band_top_eV": null, "formation_energy_with_fermi_level_in_mid_gap_eV": null}, "structure": {"cell": {"a": 5.26, "c": 24.33}, "sites": [["Sr", "3a", 0, 0, 0], ["Ga", "6c", 0, 0, 0.4275], ["As", "6c", 0, 0, 0.231], ["O", "3b", 0, 0, 0.5], ["O", "18f", 0.0209, 0.4006, 0.9353]], "relaxed_in": "r²SCAN", "starting_structure": "a calculated one from the Open Quantum Materials Database"}, "ground_state": {"method": "r²SCAN", "program": "our DFT code", "energy_above_hull_meV_per_atom": 10, "magnetic_order": "none"}, "notes_on_the_results": {"notes": ["The perfect crystal gains by a distortion that a defect or a carrier set off in another calculation, so it is probably unstable at 0 K, and these numbers are for the undistorted form.", "The band edges are HSE06's, by our DFT code, 5.4 eV apart. Aligned by the mean electrostatic potential, HSE06's valence-band top lies 0.53 eV below r²SCAN's, and its conduction-band bottom 0.37 eV above r²SCAN's, whose gap is 4.48 eV with the supercell's settings. Unless it is said below, a deep level stays put while those edges move, so its depth changes by that edge's shift.", "The defect's levels aren't settled, since at a charge of +3 and +1 the whole cell rearranged. Started from the same rearrangement, the perfect supercell gains nothing that matters in PBEsol, so the rearrangement is the defect's own, and reaches too far for this cell.", "These further numbers aren't settled. States at a charge of +3 and +1 aren't counted, since the whole cell rearranged. If they are counted, then by r²SCAN's own states, at +3 and +1, (+3/+1) lies 1.04 eV above the valence-band top. The formation energy in mid-gap is then 3.04 eV, under the conditions of growth that favour the defect most."], "on_the_method": {"known_error": "This sort of defect wasn't checked systematically, but donors' levels deeper than 0.1 eV were 0.4 eV from measured ones on average, and anion vacancies' 0.6 eV; formation energies were 0.5 eV off for Schottky and Frenkel pairs, nearly all in halides, and a like calculation of neutral oxygen vacancies was 0.8 eV off."}}, "run_times": {"this_property": ["Our DFT code, r²SCAN single point (12 atoms, 49 k-points): 8 s on 4 vCPUs (AMD EPYC).", "Our DFT code, HSE06 single point with band energies (12 atoms, 36 k-points, bands at 2 k-points): 37 s on 16 vCPUs (AMD EPYC).", "Our DFT code, r²SCAN single point with band energies (12 atoms, 108 k-points, bands at 4 k-points): 11 s on 4 vCPUs (AMD EPYC).", "Our DFT code, r²SCAN DFPT Γ-point phonons, permittivity and Born charges with their ground state (12 atoms, 49 k-points, further k-points of its own for the field's response): 16 s on 16 vCPUs (AMD EPYC).", "pydefect, finite-size charge corrections, 10 runs: 2 to 3 s each on 4 vCPUs (AMD EPYC), summing to 28 s.", "Its runs, timed or not, include those on the perfect crystal, and any on an element, but not those behind its hull of competing phases."]}}